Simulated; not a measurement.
{"formula": "CrRu6Ga5", "space_group": "Cmmm", "property": "Bader charges", "method": {"name": "r²SCAN, with Bader's analysis of the density", "program": "our DFT code", "known_error": "In our tests on over 100 crystals, our DFT code's and VASP's mean charges of an element differed by 0.01 e in the median, and by about 0.3 e at most, in perchlorates, where our DFT code's match a calculation with all the electrons."}, "notes": ["Sites are numbered by element in the order of the structure's list, and are given only where an element's atoms differ by 0.05 e or more.", "A Bader charge is not an oxidation state: in a salt it's usually smaller, and in an alloy it also counts how the atoms share the space.", "Our own script averages the atoms' charges, and gives any maximum of the density on a bond between two like atoms of a non-metal or metalloid to those atoms.", "Electrons between the atoms, as in an electride, count as an atom's unless the density has a maximum there.", "The remaining notes are on the crystal's structure and ground state.", "r²SCAN can give a metal moments that are too large, or that the real one lacks, and can choose the wrong order."], "structure": {"cell": {"a": 4.24, "b": 12.698, "c": 6.004}, "sites": [["Cr", "2a", 0, 0, 0], ["Ru", "4l", 0, 0.5, 0.2548], ["Ru", "8n", 0, 0.1685, 0.2496], ["Ga", "2d", 0, 0, 0.5], ["Ga", "4i", 0, 0.3384, 0], ["Ga", "4j", 0, 0.3345, 0.5]], "relaxed_in": "r²SCAN", "starting_structure": "a calculated one from the Alexandria database"}, "values": {"mean_charges_e": {"Cr": 0.96, "Ru": -0.58, "Ga": 0.51}, "charges_of_unlike_sites_e": {"Ru1": -0.63, "Ru2": -0.56}, "mean_basin_volumes_Å3": {"Cr": 9.6, "Ru": 16.3, "Ga": 10.9}}, "ground_state": {"method": "r²SCAN", "program": "our DFT code", "energy_above_hull_meV_per_atom": 0, "magnetic_order": "ferromagnetic"}, "run_times": {"this_property": ["Our DFT code, r²SCAN single point with Bader charges (12 atoms, 640 k-points, spin-polarised): 72 s on 16 vCPUs (AMD EPYC)."]}}